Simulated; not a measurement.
{"formula": "CsNp2F7", "space_group": "Cmmm", "property": "a calculation that gave no result", "of": {"calculation": "relaxation and ground state"}, "method": {"name": "r²SCAN", "program": "dft"}, "structure": {"left_out_as_possibly_compressed": true, "relaxed_in": null, "starting_structure": "a calculated one from the Alexandria database"}, "notes_on_the_results": {"notes": ["The electrons settled in another state when the bands were calculated."]}, "run_times": {"relaxation_and_ground_state": ["The learned potential PET-OMat, first guess at the structure, which DFT may not use (10 atoms): 6 s on 4 vCPUs (Intel Xeon).", "r²SCAN single point, 17 runs (spin-polarised): from 13 s (10 atoms, 48 k-points, light settings) to 2.0 min (20 atoms, 24 k-points, light settings) on 4 vCPUs, summing to 11 min.", "r²SCAN single point (20 atoms, 96 k-points, spin-polarised): 47 s on 16 vCPUs (AMD EPYC).", "r²SCAN relaxation, 3 runs (spin-polarised): from 38 s (10 atoms, 54 k-points, 8 steps) to 4.8 min (20 atoms, 96 k-points, 9 steps) on 16 vCPUs (Intel Xeon), summing to 6.8 min.", "r²SCAN single point with band energies, 5 runs (20 atoms, 96 k-points, bands at 68 k-points, spin-polarised): 61 s to 4.2 min each on 16 vCPUs (Intel Xeon), summing to 8.8 min.", "Together these used 5.1 vCPU-hours."]}}